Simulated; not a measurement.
{"formula": "TiNbIn2", "space_group": "P4/mmm", "property": "magnetic ground state among collinear orders", "method": {"name": "r²SCAN", "program": "dft", "known_error": "On metals with no moment on V to Ni or in an f shell in our tests, it told rightly whether a magnet has a net moment or is an antiferromagnet in 4 of 7, gave moments to 7 of 18 that have no magnetic order, and made weak magnets' moments several times too large. Its competing phases and elements may have used any of our builds. Put on one zero, their energies agreed within 0.13 meV per atom in nine of ten, but about one magnetic run in fifty ended in another state."}, "notes": ["The moments are spins alone, and a site's is that within a sphere whose radius is about 0.4 of its atom's shortest bond."], "caution": "Some of these results are doubtful; see the notes after them.", "values": {"magnetic_order": "antiferromagnetic", "kind_of_order_is_decided_in_this_method": false, "net_moment_μB_per_formula_unit": 0.0, "site_moments_μB": {"Ti": [0.55, -0.55], "Nb": [0.32, -0.32]}, "list_of_orders": [{"order": "the ground state's order (spins opposed in all of the Nb–Ti pairs at 2.94 Å)", "energy_meV_per_magnetic_atom": -2.0}, {"order": "no moments", "energy_meV_per_magnetic_atom": 0}]}, "structure": {"cell": {"a": 4.175, "c": 4.402}, "sites": [["Ti", "1a", 0, 0, 0], ["Nb", "1c", 0.5, 0.5, 0], ["In", "2e", 0, 0.5, 0.5]], "relaxed_in": "r²SCAN", "starting_structure": "a calculated one from the Alexandria database"}, "ground_state": {"method": "r²SCAN", "program": "dft", "energy_above_hull_meV_per_atom": 33}, "notes_on_the_results": {"notes": ["By their coarse meshes of k-points, the list's energies can be several meV off.", "The magnetic order is undecided, since the lowest states are too close to rank with confidence. The values are for one of them. Spins are opposed in all of the Nb–Ti pairs at 2.95 Å and in none of the Nb–Nb pairs at 4.18 Å. Only some starts reach its moments, and DFT often gives such a metal moments that the real one lacks, so this one's may not be real.", "This is the lowest state found from nine collinear starts. The list's distances and energies, per Ti or Nb atom, are from rougher runs with fewer k-points, on the structure relaxed from parallel spins. With the two compared states relaxed and with the full k-points, this state lies 2.6 meV per Ti or Nb atom below the state without moments."]}}